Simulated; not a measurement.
{"series": "X–H + H′₂ → X–H′ + HH′ (X is the site's own atom), at the dangling bond that H159 leaves in a stack of Si₃N₄ on the polar faces of Al₀.₂₅Ga₀.₇₅N, and in stacks of the same bonding, by the channel's share of Al", "what_changes": "the channel's share of Al", "about": "These values are gathered from the members' own records, and the series may have further members that aren't given here. A pair of members is compared in the methods that have both. The methods disagree on it if two put it in opposite orders, each by more than any stated margin, and it's otherwise too close to tell if one is within that margin. Signs are counted likewise. A percentage is null where the mean size is within the margin. Agreement between methods doesn't show that they're right.", "quantities": [{"quantity": "the barrier from the start, in eV", "methods_and_checks": ["Plane-wave PAW DFT, with waves that fade out about a cutoff of 510 eV and end at 561, the one k-point (¼, ¼, ¼) and 0.01 eV of Gaussian smearing. A learned potential proposed each route, and r²SCAN and HSE06 each relaxed its ends and its elastic band, unless a member's note says otherwise. The other hybrids are single points on HSE06's path, and the other functionals on r²SCAN's. Each member has its own lowest route, so the partner atoms can differ, as well as what the series changes. A route has a start and an end. Each is this route's own local minimum, with the reactants or the products side by side, and their lowest form can lie well under it. Against 10 measured activation energies of H₂'s reaction with dangling bonds and of the H's loss, with zero-point terms, HSE06 was 0.35 eV off on average (16% of their size). That missed our marks, but beat predicting no change between like cases. The others' mean misses were: HISS 0.36 eV (17%), r²SCAN 0.39 eV (18%). At the Si and Ge of a channel, its barriers counted from H₂ in the gas were on average 0.33 eV too low (21%), and its energies to free an H atom 0.48 eV too high (18%). Some of the measured barriers count from H₂ dissolved in the oxide, which could move that first error by 0.1 eV (6%) either way. Those are all in Si, SiGe, SiC or SiO₂, and no other material's, passivant's or step's energy was checked."], "members": [{"member": "0%: a dangling bond on Ga, backed by three N, with GaN", "HSE06": 1.13, "HISS": 1.15, "r²SCAN": 1.17, "r²SCAN+rVV10": 1.17, "RPBE": 1.16}, {"member": "25%: a dangling bond on Al, backed by three N, with Al₀.₂₅Ga₀.₇₅N", "note": "In HSE06 the path passes a well of at least 0.76 eV, so it is more than one step, and only one of its tops was climbed. In r²SCAN the path passes a well of at least 0.68 eV, so it is more than one step, and only one of its tops was climbed.", "HSE06": 0.91, "HISS": 0.93, "r²SCAN": 0.95, "r²SCAN+rVV10": 0.95, "RPBE": 0.95}], "agreement": {"margin": 0.05, "all methods": {"on_each_member's_sign": {"agree": 2, "disagree": 0}, "on_each_pair's_order": {"agree": 1, "disagree": 0}}, "HISS against HSE06": {"on_each_member's_sign": {"agree": 2, "disagree": 0}, "on_each_pair's_order": {"agree": 1, "disagree": 0}, "mean_difference": 0.02, "mean_absolute_difference_as_percent_of_the_mean_size": 2.0, "mean_absolute_difference_in_changes_between_members_as_percent_of_their_mean_size": 0.0}, "r²SCAN against HSE06": {"on_each_member's_sign": {"agree": 2, "disagree": 0}, "on_each_pair's_order": {"agree": 1, "disagree": 0}, "mean_difference": 0.04, "mean_absolute_difference_as_percent_of_the_mean_size": 3.9, "mean_absolute_difference_in_changes_between_members_as_percent_of_their_mean_size": 0.0}, "r²SCAN+rVV10 against HSE06": {"on_each_member's_sign": {"agree": 2, "disagree": 0}, "on_each_pair's_order": {"agree": 1, "disagree": 0}, "mean_difference": 0.04, "mean_absolute_difference_as_percent_of_the_mean_size": 3.9, "mean_absolute_difference_in_changes_between_members_as_percent_of_their_mean_size": 0.0}, "RPBE against HSE06": {"on_each_member's_sign": {"agree": 2, "disagree": 0}, "on_each_pair's_order": {"agree": 1, "disagree": 0}, "mean_difference": 0.035, "mean_absolute_difference_as_percent_of_the_mean_size": 3.4, "mean_absolute_difference_in_changes_between_members_as_percent_of_their_mean_size": 4.5}}}, {"quantity": "the reverse barrier, in eV", "methods_and_checks": ["Plane-wave PAW DFT, with waves that fade out about a cutoff of 510 eV and end at 561, the one k-point (¼, ¼, ¼) and 0.01 eV of Gaussian smearing. A learned potential proposed each route, and r²SCAN and HSE06 each relaxed its ends and its elastic band, unless a member's note says otherwise. The other hybrids are single points on HSE06's path, and the other functionals on r²SCAN's. Each member has its own lowest route, so the partner atoms can differ, as well as what the series changes. A route has a start and an end. Each is this route's own local minimum, with the reactants or the products side by side, and their lowest form can lie well under it. Against 10 measured activation energies of H₂'s reaction with dangling bonds and of the H's loss, with zero-point terms, HSE06 was 0.35 eV off on average (16% of their size). That missed our marks, but beat predicting no change between like cases. The others' mean misses were: HISS 0.36 eV (17%), r²SCAN 0.39 eV (18%). At the Si and Ge of a channel, its barriers counted from H₂ in the gas were on average 0.33 eV too low (21%), and its energies to free an H atom 0.48 eV too high (18%). Some of the measured barriers count from H₂ dissolved in the oxide, which could move that first error by 0.1 eV (6%) either way. Those are all in Si, SiGe, SiC or SiO₂, and no other material's, passivant's or step's energy was checked."], "members": [{"member": "0%: a dangling bond on Ga, backed by three N, with GaN", "HSE06": 1.13, "HISS": 1.15, "r²SCAN": 1.17, "r²SCAN+rVV10": 1.17, "RPBE": 1.16}, {"member": "25%: a dangling bond on Al, backed by three N, with Al₀.₂₅Ga₀.₇₅N", "note": "In HSE06 the path passes a well of at least 0.76 eV, so it is more than one step, and only one of its tops was climbed. In r²SCAN the path passes a well of at least 0.68 eV, so it is more than one step, and only one of its tops was climbed.", "HSE06": 0.91, "HISS": 0.93, "r²SCAN": 0.95, "r²SCAN+rVV10": 0.95, "RPBE": 0.95}], "agreement": {"margin": 0.05, "all methods": {"on_each_member's_sign": {"agree": 2, "disagree": 0}, "on_each_pair's_order": {"agree": 1, "disagree": 0}}, "HISS against HSE06": {"on_each_member's_sign": {"agree": 2, "disagree": 0}, "on_each_pair's_order": {"agree": 1, "disagree": 0}, "mean_difference": 0.02, "mean_absolute_difference_as_percent_of_the_mean_size": 2.0, "mean_absolute_difference_in_changes_between_members_as_percent_of_their_mean_size": 0.0}, "r²SCAN against HSE06": {"on_each_member's_sign": {"agree": 2, "disagree": 0}, "on_each_pair's_order": {"agree": 1, "disagree": 0}, "mean_difference": 0.04, "mean_absolute_difference_as_percent_of_the_mean_size": 3.9, "mean_absolute_difference_in_changes_between_members_as_percent_of_their_mean_size": 0.0}, "r²SCAN+rVV10 against HSE06": {"on_each_member's_sign": {"agree": 2, "disagree": 0}, "on_each_pair's_order": {"agree": 1, "disagree": 0}, "mean_difference": 0.04, "mean_absolute_difference_as_percent_of_the_mean_size": 3.9, "mean_absolute_difference_in_changes_between_members_as_percent_of_their_mean_size": 0.0}, "RPBE against HSE06": {"on_each_member's_sign": {"agree": 2, "disagree": 0}, "on_each_pair's_order": {"agree": 1, "disagree": 0}, "mean_difference": 0.035, "mean_absolute_difference_as_percent_of_the_mean_size": 3.4, "mean_absolute_difference_in_changes_between_members_as_percent_of_their_mean_size": 4.5}}}, {"quantity": "the reaction energy, in eV", "methods_and_checks": ["Plane-wave PAW DFT, with waves that fade out about a cutoff of 510 eV and end at 561, the one k-point (¼, ¼, ¼) and 0.01 eV of Gaussian smearing. A learned potential proposed each route, and r²SCAN and HSE06 each relaxed its ends and its elastic band, unless a member's note says otherwise. The other hybrids are single points on HSE06's path, and the other functionals on r²SCAN's. Each member has its own lowest route, so the partner atoms can differ, as well as what the series changes. A route has a start and an end. Each is this route's own local minimum, with the reactants or the products side by side, and their lowest form can lie well under it. Against 10 measured activation energies of H₂'s reaction with dangling bonds and of the H's loss, with zero-point terms, HSE06 was 0.35 eV off on average (16% of their size). That missed our marks, but beat predicting no change between like cases. The others' mean misses were: HISS 0.36 eV (17%), r²SCAN 0.39 eV (18%). At the Si and Ge of a channel, its barriers counted from H₂ in the gas were on average 0.33 eV too low (21%), and its energies to free an H atom 0.48 eV too high (18%). Some of the measured barriers count from H₂ dissolved in the oxide, which could move that first error by 0.1 eV (6%) either way. Those are all in Si, SiGe, SiC or SiO₂, and no other material's, passivant's or step's energy was checked."], "members": [{"member": "0%: a dangling bond on Ga, backed by three N, with GaN", "HSE06": 0.0, "HISS": 0.0, "r²SCAN": 0.0, "r²SCAN+rVV10": 0.0, "RPBE": 0.0}, {"member": "25%: a dangling bond on Al, backed by three N, with Al₀.₂₅Ga₀.₇₅N", "note": "In HSE06 the path passes a well of at least 0.76 eV, so it is more than one step, and only one of its tops was climbed. In r²SCAN the path passes a well of at least 0.68 eV, so it is more than one step, and only one of its tops was climbed.", "HSE06": 0.0, "HISS": 0.0, "r²SCAN": 0.0, "r²SCAN+rVV10": 0.0, "RPBE": 0.0}], "agreement": {"margin": 0.05, "all methods": {"on_each_member's_sign": {"agree": 0, "disagree": 0, "too_close_to_tell": 2}, "on_each_pair's_order": {"agree": 0, "disagree": 0, "too_close_to_tell": 1}}, "HISS against HSE06": {"on_each_member's_sign": {"agree": 0, "disagree": 0, "too_close_to_tell": 2}, "on_each_pair's_order": {"agree": 0, "disagree": 0, "too_close_to_tell": 1}, "mean_difference": 0.0, "mean_absolute_difference_as_percent_of_the_mean_size": null, "mean_absolute_difference_in_changes_between_members_as_percent_of_their_mean_size": null}, "r²SCAN against HSE06": {"on_each_member's_sign": {"agree": 0, "disagree": 0, "too_close_to_tell": 2}, "on_each_pair's_order": {"agree": 0, "disagree": 0, "too_close_to_tell": 1}, "mean_difference": 0.0, "mean_absolute_difference_as_percent_of_the_mean_size": null, "mean_absolute_difference_in_changes_between_members_as_percent_of_their_mean_size": null}, "r²SCAN+rVV10 against HSE06": {"on_each_member's_sign": {"agree": 0, "disagree": 0, "too_close_to_tell": 2}, "on_each_pair's_order": {"agree": 0, "disagree": 0, "too_close_to_tell": 1}, "mean_difference": 0.0, "mean_absolute_difference_as_percent_of_the_mean_size": null, "mean_absolute_difference_in_changes_between_members_as_percent_of_their_mean_size": null}, "RPBE against HSE06": {"on_each_member's_sign": {"agree": 0, "disagree": 0, "too_close_to_tell": 2}, "on_each_pair's_order": {"agree": 0, "disagree": 0, "too_close_to_tell": 1}, "mean_difference": 0.0, "mean_absolute_difference_as_percent_of_the_mean_size": null, "mean_absolute_difference_in_changes_between_members_as_percent_of_their_mean_size": null}}}, {"quantity": "the top's height over the separated reactants, with the site neutral, any molecule in the gas and any carrier at the band edge of the material that each member names, in eV", "methods_and_checks": ["Plane-wave PAW DFT, with waves that fade out about a cutoff of 510 eV and end at 561, the one k-point (¼, ¼, ¼) and 0.01 eV of Gaussian smearing. A learned potential proposed each route, and r²SCAN and HSE06 each relaxed its ends and its elastic band, unless a member's note says otherwise. The other hybrids are single points on HSE06's path, and the other functionals on r²SCAN's. Each member has its own lowest route, so the partner atoms can differ, as well as what the series changes. A route has a start and an end. Each is this route's own local minimum, with the reactants or the products side by side, and their lowest form can lie well under it. Against 10 measured activation energies of H₂'s reaction with dangling bonds and of the H's loss, with zero-point terms, HSE06 was 0.35 eV off on average (16% of their size). That missed our marks, but beat predicting no change between like cases. The others' mean misses were: HISS 0.36 eV (17%), r²SCAN 0.39 eV (18%). At the Si and Ge of a channel, its barriers counted from H₂ in the gas were on average 0.33 eV too low (21%), and its energies to free an H atom 0.48 eV too high (18%). Some of the measured barriers count from H₂ dissolved in the oxide, which could move that first error by 0.1 eV (6%) either way. Those are all in Si, SiGe, SiC or SiO₂, and no other material's, passivant's or step's energy was checked."], "members": [{"member": "0%: a dangling bond on Ga, backed by three N, with GaN", "HSE06": 2.0, "HISS": 1.98, "r²SCAN": 1.99, "r²SCAN+rVV10": 1.88, "RPBE": 2.39}, {"member": "25%: a dangling bond on Al, backed by three N, with Al₀.₂₅Ga₀.₇₅N", "note": "In HSE06 the path passes a well of at least 0.76 eV, so it is more than one step, and only one of its tops was climbed. In r²SCAN the path passes a well of at least 0.68 eV, so it is more than one step, and only one of its tops was climbed.", "HSE06": 1.75, "HISS": 1.73, "r²SCAN": 1.74, "r²SCAN+rVV10": 1.63, "RPBE": 2.13}], "agreement": {"margin": 0.05, "all methods": {"on_each_member's_sign": {"agree": 2, "disagree": 0}, "on_each_pair's_order": {"agree": 1, "disagree": 0}}, "HISS against HSE06": {"on_each_member's_sign": {"agree": 2, "disagree": 0}, "on_each_pair's_order": {"agree": 1, "disagree": 0}, "mean_difference": -0.02, "mean_absolute_difference_as_percent_of_the_mean_size": 1.1, "mean_absolute_difference_in_changes_between_members_as_percent_of_their_mean_size": 0.0}, "r²SCAN against HSE06": {"on_each_member's_sign": {"agree": 2, "disagree": 0}, "on_each_pair's_order": {"agree": 1, "disagree": 0}, "mean_difference": -0.01, "mean_absolute_difference_as_percent_of_the_mean_size": 0.5, "mean_absolute_difference_in_changes_between_members_as_percent_of_their_mean_size": 0.0}, "r²SCAN+rVV10 against HSE06": {"on_each_member's_sign": {"agree": 2, "disagree": 0}, "on_each_pair's_order": {"agree": 1, "disagree": 0}, "mean_difference": -0.12, "mean_absolute_difference_as_percent_of_the_mean_size": 6.4, "mean_absolute_difference_in_changes_between_members_as_percent_of_their_mean_size": 0.0}, "RPBE against HSE06": {"on_each_member's_sign": {"agree": 2, "disagree": 0}, "on_each_pair's_order": {"agree": 1, "disagree": 0}, "mean_difference": 0.385, "mean_absolute_difference_as_percent_of_the_mean_size": 20.5, "mean_absolute_difference_in_changes_between_members_as_percent_of_their_mean_size": 4.0}}}]}